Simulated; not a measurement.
{"series": "recombinative desorption, as the reaction changes (crystal: Si₀.₂₅Ge₀.₇₅; face: (001)-2×1; cover of the other sites: none; site: the two atoms of one dimer; strain: that of growth on Si)", "what_changes": "the reaction", "about": "These values are gathered from the members' own records, and the series may have further members that aren't given here. A pair of members is compared in the methods that have both. The methods disagree on it if two put it in opposite orders, each by more than any stated margin, and it's otherwise too close to tell if one is within that margin. Signs are counted likewise. A percentage is null where the mean size is within the margin. Agreement between methods doesn't show that they're right.", "quantities": [{"quantity": "the barrier from the lowest earlier minimum on the surface to the saddle, in eV", "methods_and_checks": ["Plane-wave PAW DFT on slabs in the DFT code, with no zero-point terms. A learned potential proposed the structures, r²SCAN+rVV10 converged them, and any other method is a single point on those. This sort of step missed our check against measurements. Against 6 measured barriers to the desorption of H₂ from Si, Ge and diamond, and of HCl and HBr from Ge, with zero-point terms added and the lowest of our mechanisms for each, r²SCAN+rVV10 was off by 0.33 eV on average (15% of their mean size), and too high in 4. On the same structures the error was 0.34 eV (15%) in HSE06-D3(BJ), 0.43 eV (19%) in rev-vdW-DF2, 0.49 eV (21%) in RPBE. Of 8 differences over 0.3 eV between those cases, r²SCAN+rVV10 had the right sign in 8, and was off by 0.63 eV (39%) on average. Most of the references rest on desorption peaks with an assumed prefactor, and are uncertain by about 15%. The largest misses, on diamond, are each for one mechanism. RPBE has no dispersion term, so can put a state that dispersion binds, as it does a large adsorbed molecule, far too high. The methods' agreement is therefore also counted without it."], "members": [{"member": "Cl* + H* → HCl(g), at the two atoms of one dimer (Si–Cl and Si–H)", "note": "Its own record lists a doubt. Its saddle is very loose, or another motion's.", "r²SCAN+rVV10": 2.52, "HSE06-D3(BJ)": 2.42, "rev-vdW-DF2": 2.25, "RPBE": 2.23}, {"member": "H* + H* → H₂(g), at the two atoms of one dimer (Si–H and Si–H)", "r²SCAN+rVV10": 2.46, "HSE06-D3(BJ)": 2.42, "rev-vdW-DF2": 2.26, "RPBE": 2.27}], "agreement": {"margin": 0.03, "all methods but RPBE": {"on_each_member's_sign": {"agree": 2, "disagree": 0}, "on_each_pair's_order": {"agree": 0, "disagree": 0, "too_close_to_tell": 1}}, "all methods": {"on_each_member's_sign": {"agree": 2, "disagree": 0}, "on_each_pair's_order": {"agree": 0, "disagree": 1}}, "HSE06-D3(BJ) against r²SCAN+rVV10": {"on_each_member's_sign": {"agree": 2, "disagree": 0}, "on_each_pair's_order": {"agree": 0, "disagree": 0, "too_close_to_tell": 1}, "mean_difference": -0.07, "mean_absolute_difference_as_percent_of_the_mean_size": 2.8, "mean_absolute_difference_in_changes_between_members_as_percent_of_their_mean_size": 100.0}, "rev-vdW-DF2 against r²SCAN+rVV10": {"on_each_member's_sign": {"agree": 2, "disagree": 0}, "on_each_pair's_order": {"agree": 0, "disagree": 0, "too_close_to_tell": 1}, "mean_difference": -0.235, "mean_absolute_difference_as_percent_of_the_mean_size": 9.4, "mean_absolute_difference_in_changes_between_members_as_percent_of_their_mean_size": 116.7}, "RPBE against r²SCAN+rVV10": {"on_each_member's_sign": {"agree": 2, "disagree": 0}, "on_each_pair's_order": {"agree": 0, "disagree": 1}, "mean_difference": -0.24, "mean_absolute_difference_as_percent_of_the_mean_size": 9.6, "mean_absolute_difference_in_changes_between_members_as_percent_of_their_mean_size": 166.7}}}, {"quantity": "the largest rise on the whole way from the reactants to the products, any desorption included, in eV", "methods_and_checks": ["Plane-wave PAW DFT on slabs in the DFT code, with no zero-point terms. A learned potential proposed the structures, r²SCAN+rVV10 converged them, and any other method is a single point on those. This sort of step missed our check against measurements. Against 6 measured barriers to the desorption of H₂ from Si, Ge and diamond, and of HCl and HBr from Ge, with zero-point terms added and the lowest of our mechanisms for each, r²SCAN+rVV10 was off by 0.33 eV on average (15% of their mean size), and too high in 4. On the same structures the error was 0.34 eV (15%) in HSE06-D3(BJ), 0.43 eV (19%) in rev-vdW-DF2, 0.49 eV (21%) in RPBE. Of 8 differences over 0.3 eV between those cases, r²SCAN+rVV10 had the right sign in 8, and was off by 0.63 eV (39%) on average. Most of the references rest on desorption peaks with an assumed prefactor, and are uncertain by about 15%. The largest misses, on diamond, are each for one mechanism. RPBE has no dispersion term, so can put a state that dispersion binds, as it does a large adsorbed molecule, far too high. The methods' agreement is therefore also counted without it."], "members": [{"member": "Cl* + H* → HCl(g), at the two atoms of one dimer (Si–Cl and Si–H)", "note": "Its own record lists a doubt.", "r²SCAN+rVV10": 2.85, "HSE06-D3(BJ)": 2.78, "rev-vdW-DF2": 2.52, "RPBE": 2.23}, {"member": "H* + H* → H₂(g), at the two atoms of one dimer (Si–H and Si–H)", "r²SCAN+rVV10": 2.46, "HSE06-D3(BJ)": 2.42, "rev-vdW-DF2": 2.26, "RPBE": 2.27}], "agreement": {"margin": 0.03, "all methods but RPBE": {"on_each_member's_sign": {"agree": 2, "disagree": 0}, "on_each_pair's_order": {"agree": 1, "disagree": 0}}, "all methods": {"on_each_member's_sign": {"agree": 2, "disagree": 0}, "on_each_pair's_order": {"agree": 0, "disagree": 1}}, "HSE06-D3(BJ) against r²SCAN+rVV10": {"on_each_member's_sign": {"agree": 2, "disagree": 0}, "on_each_pair's_order": {"agree": 1, "disagree": 0}, "mean_difference": -0.055, "mean_absolute_difference_as_percent_of_the_mean_size": 2.1, "mean_absolute_difference_in_changes_between_members_as_percent_of_their_mean_size": 7.7}, "rev-vdW-DF2 against r²SCAN+rVV10": {"on_each_member's_sign": {"agree": 2, "disagree": 0}, "on_each_pair's_order": {"agree": 1, "disagree": 0}, "mean_difference": -0.265, "mean_absolute_difference_as_percent_of_the_mean_size": 10.0, "mean_absolute_difference_in_changes_between_members_as_percent_of_their_mean_size": 33.3}, "RPBE against r²SCAN+rVV10": {"on_each_member's_sign": {"agree": 2, "disagree": 0}, "on_each_pair's_order": {"agree": 0, "disagree": 1}, "mean_difference": -0.405, "mean_absolute_difference_as_percent_of_the_mean_size": 15.3, "mean_absolute_difference_in_changes_between_members_as_percent_of_their_mean_size": 110.3}}}, {"quantity": "the reaction energy, in eV", "methods_and_checks": ["Plane-wave PAW DFT on slabs in the DFT code, with no zero-point terms. A learned potential proposed the structures, r²SCAN+rVV10 converged them, and any other method is a single point on those. This sort of step missed our check against measurements. Against 6 measured barriers to the desorption of H₂ from Si, Ge and diamond, and of HCl and HBr from Ge, with zero-point terms added and the lowest of our mechanisms for each, r²SCAN+rVV10 was off by 0.33 eV on average (15% of their mean size), and too high in 4. On the same structures the error was 0.34 eV (15%) in HSE06-D3(BJ), 0.43 eV (19%) in rev-vdW-DF2, 0.49 eV (21%) in RPBE. Of 8 differences over 0.3 eV between those cases, r²SCAN+rVV10 had the right sign in 8, and was off by 0.63 eV (39%) on average. Most of the references rest on desorption peaks with an assumed prefactor, and are uncertain by about 15%. The largest misses, on diamond, are each for one mechanism. RPBE has no dispersion term, so can put a state that dispersion binds, as it does a large adsorbed molecule, far too high. The methods' agreement is therefore also counted without it."], "members": [{"member": "Cl* + H* → HCl(g), at the two atoms of one dimer (Si–Cl and Si–H)", "note": "Its own record lists a doubt.", "r²SCAN+rVV10": 2.85, "HSE06-D3(BJ)": 2.78, "rev-vdW-DF2": 2.52, "RPBE": 2.18}, {"member": "H* + H* → H₂(g), at the two atoms of one dimer (Si–H and Si–H)", "r²SCAN+rVV10": 2.0, "HSE06-D3(BJ)": 1.95, "rev-vdW-DF2": 1.66, "RPBE": 1.51}], "agreement": {"margin": 0.03, "all methods but RPBE": {"on_each_member's_sign": {"agree": 2, "disagree": 0}, "on_each_pair's_order": {"agree": 1, "disagree": 0}}, "all methods": {"on_each_member's_sign": {"agree": 2, "disagree": 0}, "on_each_pair's_order": {"agree": 1, "disagree": 0}}, "HSE06-D3(BJ) against r²SCAN+rVV10": {"on_each_member's_sign": {"agree": 2, "disagree": 0}, "on_each_pair's_order": {"agree": 1, "disagree": 0}, "mean_difference": -0.06, "mean_absolute_difference_as_percent_of_the_mean_size": 2.5, "mean_absolute_difference_in_changes_between_members_as_percent_of_their_mean_size": 2.4}, "rev-vdW-DF2 against r²SCAN+rVV10": {"on_each_member's_sign": {"agree": 2, "disagree": 0}, "on_each_pair's_order": {"agree": 1, "disagree": 0}, "mean_difference": -0.335, "mean_absolute_difference_as_percent_of_the_mean_size": 13.8, "mean_absolute_difference_in_changes_between_members_as_percent_of_their_mean_size": 1.2}, "RPBE against r²SCAN+rVV10": {"on_each_member's_sign": {"agree": 2, "disagree": 0}, "on_each_pair's_order": {"agree": 1, "disagree": 0}, "mean_difference": -0.58, "mean_absolute_difference_as_percent_of_the_mean_size": 23.9, "mean_absolute_difference_in_changes_between_members_as_percent_of_their_mean_size": 21.2}}}]}